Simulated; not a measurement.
{"formula": "ScNb5Mo6", "space_group": "Immm", "property": "orbital make-up of the electronic states", "method": {"name": "r²SCAN, with Löwdin's projections of the states", "program": "our DFT code", "known_error": "In our tests on 61 crystals, our DFT code and VASP agreed within 0.05 eV on a centre and 1 point on a share nine times in ten, but another choice of orbitals often changes a share by 10 to 60% of itself, and typically moves a centre by 0.1 eV, or by 0.3 for an early metal's d and 0.7 for a metal's p."}, "notes": ["Our DFT code projects the states on free atoms' orbitals, made orthogonal by Löwdin's method, and our own script averages over energy, so counts and shares are approximate.", "A shell's centre is the mean energy of the middle 80% of its filled states, over all its element's atoms, and its marks are the means around their 10% and 90% points. Its count includes its share of the bonds, so a formally empty shell has one too.", "Energies are from the Fermi level, and states are counted down to −17 eV. A shell may have gaps between its marks, so its centre is a mean and needn't be a level. Weight in a distant band can pull a mark far out, and the centre too.", "Densities of states are of both spins, and are converged to about 5%, except beside narrow peaks and in dips. Those at the Fermi level are averaged over about 0.1 eV, so beside a steep edge they take in its tail.", "The rest of the states lies in shells that aren't named, such as most elements' outer s, or in no orbital, as between the atoms. Most metals' empty p shells aren't projected on, so their neighbours' counts and shares take in part of that weight.", "The d shell of Sc is wide enough to take in part of the neighbours' states, so its weight in the filled states and at the Fermi level can be too high."], "structure": {"cell": {"a": 4.569, "b": 6.47, "c": 13.694}, "sites": [["Sc", "2a", 0, 0, 0], ["Nb", "2d", 0.5, 0, 0.5], ["Nb", "4i", 0, 0, 0.3327], ["Nb", "4j", 0.5, 0, 0.1648], ["Mo", "4h", 0, 0.2408, 0.5], ["Mo", "8l", 0, 0.254, 0.1697]], "relaxed_in": "r²SCAN", "starting_structure": "a calculated one from the Alexandria database"}, "values": {"filled_shells": {"Sc 3d": {"electrons_per_atom": 1.8, "centre_eV": -1.49, "lower_mark_eV": -3.4, "upper_mark_eV": -0.2}, "Nb 4d": {"electrons_per_atom": 4.2, "centre_eV": -2.05, "lower_mark_eV": -3.7, "upper_mark_eV": -0.5}, "Mo 4d": {"electrons_per_atom": 5.3, "centre_eV": -1.88, "lower_mark_eV": -3.6, "upper_mark_eV": -0.4}}, "states_at_the_fermi_level_per_eV_per_atom": 0.88, "mean_states_per_eV_per_atom_in_ranges_from_the_fermi_level": {"−1.5 to 0 eV": 1.26, "−0.3 to 0 eV": 1.03, "0 to 0.3 eV": 0.78, "0 to 1.5 eV": 0.52}, "shares_at_the_fermi_level_percent": {"Mo 4d": 55, "Nb 4d": 21, "Sc 3d": 9, "the rest": 15}, "states_at_the_fermi_level_per_eV_per_atom_of_its_element": {"Sc 3d": 0.98, "Nb 4d": 0.45, "Mo 4d": 0.96}}, "ground_state": {"method": "r²SCAN", "program": "our DFT code", "energy_above_hull_meV_per_atom": 92, "magnetic_order": "none"}, "notes_on_the_results": {"notes": ["Within 1.5 eV of the Fermi level the density of states, per eV and atom and averaged over about 0.1 eV, is highest (1.65) at −0.70 eV. It stays above half of that from −2.28 to +0.13 eV, which reaches beyond those 1.5 eV. Within 1.5 eV of the Fermi level it is lowest (0.26) at +1.05 eV."]}, "run_times": {"this_property": ["Our DFT code, r²SCAN single point with density of states (12 atoms, 8×8×8 k-mesh, 15×15×15 k-mesh for the density of states): 60 s on 16 vCPUs (AMD EPYC)."]}}